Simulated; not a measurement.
{"formula": "KIBr4", "space_group": "I4/mcm", "property": "electric field gradients and quadrupole couplings", "method": {"name": "r²SCAN+rVV10", "program": "dft", "known_error": "In our tests on 74 crystals, 83 quadrupole couplings of various elements lay typically 10% from the measured ones, and within 25% four times in five, though small ones can be far off."}, "notes": ["The gradients are for atoms at rest. Vzz is the tensor's principal value of largest size. A coupling is the size of eQVzz/h, for the isotope's tabulated quadrupole moment Q (Stone, IAEA, INDC(NDS)-0833, 2021).", "Spin–orbit coupling is left out, which can move the gradients at and beside I. In our tests it moved some heavy elements' by next to nothing, and Bi's in Bi₂Se₃ by over half.", "The remaining notes are on the crystal's structure and ground state.", "The gap of a halide in r²SCAN+rVV10 is typically 25 to 35% too narrow, by our tests.", "With spin–orbit coupling a gap in r²SCAN+rVV10 is usually too narrow, so it needn't be nearer the real one than the gap without."], "values": {"sites": {"K": {"Vzz_1e21_V_per_m2": 0.59, "asymmetry": 0.0, "isotope": "39K", "quadrupole_coupling_size_MHz": 0.861, "highest_NQR_line_MHz": 0.43}, "I": {"Vzz_1e21_V_per_m2": -163, "asymmetry": 0.01, "isotope": "127I", "quadrupole_coupling_size_MHz": 2706, "highest_NQR_line_MHz": 812}, "Br": {"Vzz_1e21_V_per_m2": 52.2, "asymmetry": 0.05, "Vzz_axis": "towards a neighbouring I", "isotope": "79Br", "quadrupole_coupling_size_MHz": 390, "highest_NQR_line_MHz": 195}}}, "structure": {"cell": {"a": 7.869, "c": 13.839}, "sites": [["K", "4a", 0, 0, 0.25], ["I", "4d", 0, 0.5, 0], ["Br", "16l", 0.1738, 0.6738, 0.1355]], "relaxed_in": "r²SCAN+rVV10", "starting_structure": "a calculated one from the Alexandria database"}, "ground_state": {"method": "r²SCAN+rVV10", "program": "dft", "energy_above_hull_meV_per_atom": 0, "magnetic_order": "none"}, "notes_on_the_results": {"notes": ["Among the atoms of Br, Vzz lies along 4 different directions.", "By Löwdin's projections, Br's p orbital along the axis of Vzz holds 1.48 electrons, and the two across it 1.96 each on average. These counts move charge from anions to cations, so they compare only between sites with like neighbours, and to about 0.03 electron. In our tests such counts followed large changes of a gradient, but not always those of about 10%."]}, "run_times": {"this_property": ["r²SCAN+rVV10 single point with electric field gradients (12 atoms, 5×5×5 k-mesh): 15 s on 4 vCPUs (AMD EPYC).", "r²SCAN+rVV10 single point (12 atoms, 5×5×5 k-mesh): 49 s on 4 vCPUs (Intel Xeon).", "Together these used 4.3 vCPU-minutes."]}}